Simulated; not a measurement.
{"formula": "Ca2SnGeN4", "space_group": "Pmn2_1", "property": "elastic stiffness", "method": {"name": "r²SCAN, from the stresses under strains of about 1% with the atoms relaxed, at 0 K", "program": "dft", "known_error": "In our tests of r²SCAN on semiconductors and insulators without moments, the bulk modulus was typically 6% from the measured one (167 crystals), and the shear modulus 4%, mostly too high (57)."}, "notes": ["The constants are the independent ones, in Voigt's notation, with x along a and y in the plane of a and b.", "The values leave out spin–orbit coupling.", "The remaining notes are on the crystal's structure and ground state.", "The gap in r²SCAN is typically 20 to 30% too narrow, by our tests."], "values": {"bulk_modulus_GPa": null, "shear_modulus_GPa": null, "young_modulus_GPa": null, "poisson_ratio": null, "elastically_stable": false, "elastic_constants_GPa": {"C11": 212, "C12": 69.1, "C13": 56.5, "C22": 215, "C23": 108, "C33": 150, "C44": 71.7, "C55": 36.2, "C66": -22.2}, "density_g_per_cm3": 4.48}, "structure": {"cell": {"a": 6.753, "b": 6.608, "c": 5.441}, "sites": [["Ca", "4b", 0.2484, 0.1703, 0], ["Sn", "2a", 0, 0.3564, 0.4799], ["Ge", "2a", 0, 0.6546, 0.9745], ["N", "2a", 0, 0.3951, 0.1025], ["N", "2a", 0, 0.6341, 0.6358], ["N", "4b", 0.234, 0.8088, 0.053]], "relaxed_in": "r²SCAN", "starting_structure": "a calculated one from the Alexandria database"}, "ground_state": {"method": "r²SCAN", "program": "dft", "energy_above_hull_meV_per_atom": 96, "magnetic_order": "none"}, "notes_on_the_results": {"notes": ["The crystal is mechanically unstable, and has no moduli: the strain ε₆ lowers its energy."]}, "run_times": {"this_property": ["r²SCAN relaxation in a fixed cell for the elastic constants, 7 runs (16 atoms, 72 k-points): from 11 s (3 steps) to 23 s (5 steps) on 16 vCPUs (AMD EPYC), summing to 2.0 min."]}}